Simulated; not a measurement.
{"formula": "Ca2Cu4Ga5", "space_group": "Immm", "property": "orbital make-up of the electronic states", "method": {"name": "r²SCAN, with Löwdin's projections of the states", "program": "our DFT code", "known_error": "In our tests on 61 crystals, our DFT code and VASP agreed within 0.05 eV on a centre and 1 point on a share nine times in ten, but another choice of orbitals often changes a share by 10 to 60% of itself, and typically moves a centre by 0.1 eV, or by 0.3 for an early metal's d and 0.7 for a metal's p."}, "notes": ["Our DFT code projects the states on free atoms' orbitals, made orthogonal by Löwdin's method, and our own script averages over energy, so counts and shares are approximate.", "A shell's centre is the mean energy of the middle 80% of its filled states, over all its element's atoms, and its marks are the means around their 10% and 90% points. Its count includes its share of the bonds, so a formally empty shell has one too.", "Energies are from the Fermi level, and states are counted down to −12 eV, or −17 for Ga 4s and Ga 4p. A shell may have gaps between its marks, so its centre is a mean and needn't be a level. Weight in a distant band can pull a mark far out, and the centre too.", "Densities of states are of both spins, and are converged to about 5%, except beside narrow peaks and in dips. Those at the Fermi level are averaged over about 0.1 eV, so beside a steep edge they take in its tail.", "The rest of the states lies in shells that aren't named, such as most elements' outer s, or in no orbital, as between the atoms. Most metals' empty p shells aren't projected on, so their neighbours' counts and shares take in part of that weight.", "The empty d shell of Ca is projected on for the shares, and not for the counts.", "The d shell of Ca is wide enough to take in part of the neighbours' states, so its weight at the Fermi level can be too high."], "values": {"filled_shells": {"Cu 3d": {"electrons_per_atom": 9.7, "centre_eV": -3.36, "lower_mark_eV": -4.1, "upper_mark_eV": -2.5}, "Ga 4s": {"electrons_per_atom": 1.2, "centre_eV": -6.73, "lower_mark_eV": -9.8, "upper_mark_eV": -2.1}, "Ga 4p": {"electrons_per_atom": 2.7, "centre_eV": -3.14, "lower_mark_eV": -7.6, "upper_mark_eV": -0.5}}, "states_at_the_fermi_level_per_eV_per_atom": 0.31, "mean_states_per_eV_per_atom_in_ranges_from_the_fermi_level": {"−1.5 to 0 eV": 0.42, "−0.3 to 0 eV": 0.33, "0 to 0.3 eV": 0.29, "0 to 1.5 eV": 0.27}, "shares_at_the_fermi_level_percent": {"Ga 4p": 51, "Ca 3d": 22, "Cu 3d": 11, "Ga 4s": 7, "the rest": 9}, "states_at_the_fermi_level_per_eV_per_atom_of_its_element": {"Ca 3d": 0.38, "Cu 3d": 0.09, "Ga 4s": 0.048, "Ga 4p": 0.35}}, "structure": {"cell": {"a": 5.143, "b": 9.08, "c": 8.2}, "sites": [["Ca", "4i", 0, 0, 0.2413], ["Cu", "8l", 0, 0.3247, 0.2549], ["Ga", "2b", 0, 0.5, 0.5], ["Ga", "8n", 0.2475, 0.269, 0]], "relaxed_in": "r²SCAN", "starting_structure": "a calculated one from the Alexandria database"}, "ground_state": {"method": "r²SCAN", "program": "our DFT code", "energy_above_hull_meV_per_atom": 87, "magnetic_order": "none"}, "notes_on_the_results": {"notes": ["Within 1.5 eV of the Fermi level the density of states, per eV and atom and averaged over about 0.1 eV, is highest (0.52) at −1.15 eV. Within 1.5 eV of the Fermi level it is lowest (0.23) at +0.40 eV."]}, "run_times": {"this_property": ["Our DFT code, r²SCAN single point with density of states, 2 runs (11 atoms, 8×8×8 k-mesh, 15×15×15 k-mesh for the density of states): 36 to 80 s each on 16 vCPUs.", "Of these, the runs added for the analysis of the shells (methods run: r²SCAN) used 9.6 vCPU-minutes.", "Of these, the runs added for the analysis of the Fermi level (methods run: r²SCAN) used 21 vCPU-minutes.", "A calculation may also rest on runs that weren't added for it."]}}